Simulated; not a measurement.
{"formula": "Mn4FeGe3", "space_group": "P-31m", "property": "a calculation that gave no result", "of": {"calculation": "a search for hops corrected by DFT", "settings": {"ion": "Mn", "by": "interstitial", "directions": 1}}, "method": {"name": "a search for hops corrected by DFT, for the crystal as relaxed in r²SCAN", "program": "UPET 0.3.1, and the DFT code"}, "notes": ["The remaining notes are on the crystal's structure and ground state.", "r²SCAN can give a metal moments that are too large, or that the real one lacks, and can choose the wrong order.", "r²SCAN's large moments on Mn made several metals' volumes over 5% too large in our tests."], "structure": {"cell": {"a": 7.196, "c": 4.946}, "sites": [["Mn", "2c", "1/3", "2/3", 0], ["Mn", "6k", 0.2422, 0, 0.2501], ["Fe", "2d", "1/3", "2/3", 0.5], ["Ge", "6k", 0.3939, 0, 0.7448]], "relaxed_in": "r²SCAN", "starting_structure": "a calculated one from the Materials Project"}, "ground_state": {"method": "r²SCAN", "program": "dft", "energy_above_hull_meV_per_atom": 0, "magnetic_order": "ferromagnetic"}, "notes_on_the_results": {"notes": ["No barrier is given for interstitial Mn, since DFT didn't settle the saddle in 10 steps from the learned potential's structure. The search ran in the learned potential PET-OMat, in a supercell of 48 atoms that repeats every 8.7 Å, with the crystal's lattice held. The interstitial is neutral, since the crystal is a metal. As the potential relaxes it in this supercell, without DFT, the interstitial can rest in several forms. Form A is at (0.00, 0.00, 0.25), with 3 Mn at 2.13 Å and 3 Ge at 2.74 Å. Form B, which is 0.36 eV higher, is at (0.00, 0.07, 0.46), with 5 Mn at 2.13 to 2.44 Å and 3 Ge at 2.60 to 2.67 Å. Form C, which is 0.56 eV higher, is at (0.00, 0.10, 0.02), with 3 Mn at 2.07 to 2.28 Å, 2 more Mn at 2.50 Å and 3 Ge at 2.52 to 2.71 Å. In r²SCAN, form A is the lowest, and form B is 0.55 eV higher and form C is 0.73 eV higher. Energies are counted from the interstitial's lowest form, and the potential's values, in the same supercell, are in brackets. Those values, all of the potential's other figures below and the lengths of the hops come from structures that the potential relaxed and DFT didn't. The interstitial's hops calculated in r²SCAN are one from form A to form B, of 1.16 Å in the bc plane, with its saddle at 1.03 eV (0.41); one from form A to form C, of 1.54 Å, at 1.19 eV (0.63); one from form A to form C, of 1.35 Å in the ac plane, at 1.31 eV (0.62). DFT's steps broke off before they had settled the saddle at 1.31 eV and the saddle at 1.19 eV, so each of those energies is only the last step's, and is no result. The potential's own energies, on structures that it relaxed and DFT didn't, give 0.63 eV in this supercell. DFT has no energy for the saddle that limits the path, so none of its figures counts as a value. The potential's own figures are also in doubt, since the interstitial's forms shift against each other by 0.39 eV between supercells of 48 and 288 atoms. Within one search, any second potential only recalculates the energies, with no atom moved, and its figures aren't given here."]}, "run_times": {"this_calculation": ["The learned potential PET-OMat, relaxations and nudged elastic bands for an interstitial's hops, then single points of the smaller cell in MACE-MPA-0 (49 atoms, at least 20 paths, minima and saddles relaxed again with 289 atoms): 4.2 h on 16 vCPUs (AMD EPYC).", "The learned potential PET-OMat, finite-difference Hessian to precondition DFT's steps, 6 runs (49 atoms): 28 to 52 s each on 4 vCPUs (AMD EPYC), summing to 4.0 min.", "r²SCAN single point, 49 runs (49 atoms, 108 k-points, spin-polarised): 96 s to 14 min each on 16 vCPUs, summing to 3.7 h.", "Together these used 128 vCPU-hours."]}}